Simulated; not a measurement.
{"material": "amorphous SiO₂/largely crystalline HfO₂ with an oxide layer of Dy, at 10.9×10¹⁴ cations/cm²", "family": "thinner and thicker dipole layers between amorphous silica and largely crystalline hafnia", "design": {"dopant": "Dy", "codopant": null, "share": 50, "cations": 12}, "added_cations_1e14_per_cm2": {"Dy": 10.88}, "method": "Learned potentials made this structure. NEP89 quenched the two films, and PET-MAD relaxed them, and then, with every mass set to 25 u, melted the middle of the stack at 5000 K, held it at 3200 K for 4.5 ps, cooled it to 1400 K in 9 ps and then to 100 K, and relaxed it. r²SCAN in our DFT code at 500 eV (PAW, Γ point, dipole correction) then relaxed it for up to 12 steps, towards 0.12 eV/Å. Atoms tagged 0 stayed where the potentials put them, and those tagged 2 moved as one body. The undoped stacks' and crystalline oxides' values were calculated beforehand in our DFT code, with the same PAW files. A threshold shift is the vacuum step of a blank, which is the same stack with a layer of HfO₂, less this stack's. The learned potential is poor for open 4f shells, so it melted Y in place of Dy, and only the DFT relaxation tells the two apart. There Dy is trivalent, with its 4f electrons held in the core, so their levels are left out of the gap. The blank's layer has as many cations as this one. What HSE06 adds to the blank is taken from a blank with eight. No cell was tested for whether bonds still join the silica to the hafnia.", "check_against_measurements": "At this dose the method failed its check. With La, Al and Y, mean shifts from the blank were 0.37 V off, where predicting no shift gives 0.29, though the three came out in the measured order. From the stack with no layer, which wasn't the check's zero, they were 0.20 V off. The measured values were interpolated or scaled from other doses, and the other elements and quantities are unchecked at this one. Measured with Dy alone, in other stacks: about −0.25 V from a 1 nm cap, of which an unknown share reached the interface (Van Elshocht et al., Journal of Vacuum Science and Technology B 27, 209, 2009).", "limits": "There is no silicon channel, gate metal or fixed charge, and the layer was put at the interface by hand. The potentials have no explicit long-range electrostatics. PET-MAD's energies favour large dipoles more than r²SCAN's do, so it probably exaggerates differences between layers. The slab's free faces can set its gap. The melt's height is fixed by an assumed volume for each oxide, which the added thickness mostly repeats.", "note": "This is one small glass. Its step scatters from glass to glass by 0.6 to 1.2 V, depending on the layer, so only the mean of many is a prediction. A state's shares are as our DFT code divides it among the atoms, and another division would give other shares.", "caution": "Some of these results are doubtful; see the notes after them.", "zero_of_the_shifts": "The blank only adds HfO₂ to HfO₂, which should shift nothing, yet its vacuum step lies 0.41 ± 0.05 V from that of the stack with no layer, for an unknown cause. So the zero of these shifts is unsure by about that much, and those from the blank were mostly more negative than the measured ones.", "threshold_shift_of_all_cells_V": {"mean": -0.648, "standard_error": 0.07, "cells": 127, "mean_from_the_stack_with_no_layer": -0.243}, "r2SCAN": {"vacuum_step_hafnia_less_silica_eV": -2.174, "slab_gap_eV": 3.501, "highest_filled_state_shares": {"O": 0.95, "Si": 0.04, "Hf": 0.0, "Dy": 0.01}, "lowest_empty_state_shares": {"O": 0.5, "Si": 0.02, "Hf": 0.35, "Dy": 0.13}, "threshold_shift_V": 1.107, "largest_force_left_eV_per_angstrom": 0.066, "dopants": {"Dy": {"effective_coordination_number": 5.18, "oxygen_bond_angstrom": 2.26, "share_of_its_oxygens_on_Si": 0.42, "share_of_its_oxygens_on_Hf": 0.42}}, "Si_O_Si_bridges": 40, "oxygens_on_one_Si": 16, "O_O_bonds": 0}, "structure_from_the_learned_potentials": {"cell_angstrom": [10.5, 10.5, 31.0], "elements": "O O Si O Si O Si O O O O Si O Si O O Si O O O O O O Si O O O O Si O O O Si Si Si O O Si O O Si O Si O O Si Si O O Si O Si Si O Si Si O O O O O O O O O O O Si O O Si Si Hf O O Hf O Hf Hf O O O O O O Hf O Hf O O O O O Hf Hf O Hf Hf O O Hf Hf O O Hf Hf Hf O O Hf O Hf O O O O O O Hf Hf O O O Hf O Hf O O O O O O O O O O O O Hf O O O Hf Hf O Dy Dy Dy O Dy Dy O O Dy Dy O Dy O Dy Dy O Dy O O Dy O O O O O O O O O", "tags": "111000110001001010101111110011110111101001001100010100001011100110110101222222112212222211212222122111211211212111222212121211211121111121121121111111111111111111111111111111", "positions_angstrom": [[6.733, 2.458, 10.617], [3.008, 5.565, 10.214], [10.474, 5.516, 12.409], [10.055, 2.446, 9.24], [4.059, 4.326, 6.29], [10.076, 6.903, 8.081], [2.337, 6.773, 11.014], [1.435, 2.143, 13.368], [9.13, 8.247, 6.203], [6.52, 6.773, 8.044], [8.006, 0.011, 6.135], [1.615, 8.825, 17.162], [5.602, 4.932, 6.224], [1.937, 6.441, 5.982], [1.301, 7.506, 10.021], [5.473, 0.71, 6.872], [8.266, 7.69, 11.659], [7.048, 4.171, 8.276], [9.125, 8.944, 12.223], [9.766, 10.467, 7.988], [8.614, 0.488, 10.438], [5.511, 8.09, 10.04], [4.477, 0.424, 10.337], [3.305, 1.37, 9.822], [5.391, 4.655, 10.036], [9.154, 6.388, 12.1], [3.003, 5.303, 5.444], [2.064, 6.485, 7.607], [1.9, 0.875, 12.486], [9.088, 2.503, 11.828], [0.223, 4.398, 11.227], [7.006, 3.014, 17.035], [3.913, 1.186, 6.716], [10.03, 9.415, 13.47], [6.826, 3.906, 9.836], [6.833, 7.672, 12.408], [1.402, 6.328, 12.319], [9.46, 9.825, 6.498], [8.316, 4.41, 10.32], [7.665, 1.368, 8.329], [1.809, 9.397, 6.239], [8.118, 7.767, 10.046], [6.841, 5.403, 7.221], [6.835, 9.361, 8.248], [8.703, 6.965, 17.691], [9.608, 3.439, 10.572], [6.793, 7.977, 9.103], [0.389, 10.054, 5.714], [3.007, 0.001, 6.007], [7.503, 3.625, 15.597], [3.948, 2.685, 5.998], [3.86, 4.431, 9.42], [1.074, 7.456, 8.442], [0.328, 6.162, 5.677], [9.141, 1.09, 9.004], [9.542, 6.713, 6.555], [0.115, 3.726, 18.207], [3.537, 4.511, 7.77], [3.274, 7.774, 11.845], [6.453, 0.396, 15.221], [10.354, 5.08, 13.954], [3.166, 1.264, 8.162], [1.465, 8.93, 7.802], [2.0, 1.058, 10.847], [7.969, 10.273, 17.992], [2.218, 7.992, 5.477], [3.354, 0.319, 13.028], [7.834, 1.54, 11.403], [8.254, 5.712, 6.442], [3.453, 2.992, 9.993], [6.946, 0.243, 7.378], [7.698, 0.83, 14.277], [9.948, 8.863, 25.119], [2.944, 2.366, 23.55], [8.193, 4.77, 25.546], [8.196, 0.956, 24.03], [9.942, 2.368, 23.547], [4.695, 0.956, 24.034], [2.861, 2.521, 21.452], [4.708, 1.239, 21.892], [2.944, 7.614, 23.534], [1.196, 10.008, 25.551], [9.877, 10.084, 20.016], [8.199, 10.012, 25.552], [9.946, 5.086, 23.731], [6.446, 8.864, 25.123], [6.444, 10.34, 23.741], [1.198, 6.201, 24.014], [4.438, 3.712, 21.166], [0.774, 1.367, 19.233], [4.692, 10.011, 25.556], [6.044, 6.727, 19.638], [9.951, 7.614, 23.531], [2.946, 3.619, 25.132], [6.445, 3.622, 25.127], [8.194, 2.326, 25.503], [1.532, 10.131, 20.174], [9.944, 3.62, 25.129], [9.947, 10.34, 23.735], [8.768, 1.865, 19.239], [4.666, 10.314, 20.113], [10.012, 5.25, 21.471], [4.697, 2.324, 25.507], [3.169, 1.252, 19.852], [6.622, 7.432, 21.383], [1.196, 0.955, 24.029], [9.83, 7.916, 19.093], [1.261, 6.146, 21.974], [1.196, 7.565, 25.489], [10.034, 2.029, 20.954], [1.196, 4.764, 25.547], [4.843, 5.067, 19.394], [1.242, 0.944, 21.824], [1.079, 8.153, 20.217], [6.446, 5.087, 23.726], [8.199, 7.572, 25.485], [6.441, 2.366, 23.547], [2.948, 5.084, 23.733], [2.794, 7.266, 21.321], [8.196, 6.204, 24.012], [6.286, 4.379, 14.847], [4.697, 4.768, 25.548], [8.232, 6.24, 21.898], [2.946, 8.862, 25.122], [3.238, 9.234, 21.015], [7.818, 10.357, 20.112], [1.192, 2.321, 25.504], [6.201, 9.418, 21.111], [8.9, 3.682, 21.033], [5.245, 5.72, 17.464], [6.448, 7.617, 23.533], [0.012, 9.256, 17.498], [5.318, 9.588, 18.342], [0.413, 1.464, 16.465], [4.153, 1.61, 16.522], [3.093, 6.122, 19.741], [4.699, 7.571, 25.485], [8.113, 8.283, 20.049], [6.247, 2.616, 21.299], [2.946, 10.339, 23.738], [10.115, 5.948, 19.634], [2.368, 9.157, 15.761], [4.696, 6.203, 24.012], [9.849, 0.696, 17.913], [4.589, 8.545, 14.042], [8.568, 4.101, 18.555], [6.538, 7.619, 17.679], [4.096, 10.442, 14.967], [8.78, 4.52, 16.065], [6.151, 1.03, 17.402], [4.255, 4.315, 16.076], [0.004, 8.146, 14.379], [1.05, 3.508, 21.194], [2.286, 2.084, 17.684], [9.239, 6.692, 15.561], [3.783, 5.951, 14.695], [0.389, 3.124, 14.942], [1.347, 7.211, 17.313], [1.594, 5.224, 18.252], [2.526, 7.573, 14.048], [7.19, 7.314, 15.538], [4.902, 9.263, 11.64], [4.725, 6.627, 21.877], [6.55, 3.96, 19.823], [5.812, 6.68, 14.058], [7.159, 0.839, 12.71], [3.48, 3.88, 18.368], [8.159, 1.143, 21.739], [0.852, 10.138, 12.878], [9.051, 10.428, 14.362], [2.038, 3.891, 16.185], [6.188, 1.241, 19.757], [8.183, 2.358, 14.729], [2.359, 9.762, 18.287]]}, "structure_after_r2SCAN": {"cell_angstrom": [10.5, 10.5, 31.0], "elements": "O O Si O Si O Si O O O O Si O Si O O Si O O O O O O Si O O O O Si O O O Si Si Si O O Si O O Si O Si O O Si Si O O Si O Si Si O Si Si O O O O O O O O O O O Si O O Si Si Hf O O Hf O Hf Hf O O O O O O Hf O Hf O O O O O Hf Hf O Hf Hf O O Hf Hf O O Hf Hf Hf O O Hf O Hf O O O O O O Hf Hf O O O Hf O Hf O O O O O O O O O O O O Hf O O O Hf Hf O Dy Dy Dy O Dy Dy O O Dy Dy O Dy O Dy Dy O Dy O O Dy O O O O O O O O O", "tags": "111000110001001010101111110011110111101001001100010100001011100110110101222222112212222211212222122111211211212111222212121211211121111121121121111111111111111111111111111111", "positions_angstrom": [[6.768, 2.5, 10.637], [3.071, 5.596, 10.168], [10.592, 5.532, 12.311], [10.055, 2.446, 9.24], [4.059, 4.326, 6.29], [10.076, 6.903, 8.081], [2.426, 6.818, 10.954], [1.644, 2.186, 13.248], [9.13, 8.247, 6.203], [6.52, 6.773, 8.044], [8.006, 0.011, 6.135], [1.913, 8.756, 16.908], [5.602, 4.932, 6.224], [1.937, 6.441, 5.982], [1.323, 7.522, 10.015], [5.473, 0.71, 6.872], [8.455, 7.76, 11.554], [7.048, 4.171, 8.276], [9.477, 8.93, 12.009], [9.766, 10.467, 7.988], [8.628, 0.497, 10.437], [5.53, 8.027, 10.053], [4.636, 0.462, 10.267], [3.423, 1.377, 9.788], [5.434, 4.7, 10.044], [9.246, 6.402, 12.067], [3.003, 5.303, 5.444], [2.064, 6.485, 7.607], [2.113, 0.886, 12.429], [9.133, 2.539, 11.807], [0.285, 4.42, 11.126], [7.186, 3.048, 16.874], [3.913, 1.186, 6.716], [10.291, 9.362, 13.332], [6.856, 3.936, 9.838], [7.051, 7.893, 12.336], [1.532, 6.314, 12.256], [9.46, 9.825, 6.498], [8.345, 4.444, 10.31], [7.665, 1.368, 8.329], [1.809, 9.397, 6.239], [8.178, 7.778, 9.964], [6.841, 5.403, 7.221], [6.835, 9.361, 8.248], [9.016, 6.889, 17.488], [9.637, 3.463, 10.535], [6.793, 7.977, 9.103], [0.389, 10.054, 5.714], [3.007, 0.001, 6.007], [7.778, 3.566, 15.44], [3.948, 2.685, 5.998], [3.912, 4.446, 9.403], [1.074, 7.456, 8.442], [0.328, 6.162, 5.677], [9.141, 1.09, 9.004], [9.542, 6.713, 6.555], [0.524, 3.644, 17.975], [3.537, 4.511, 7.77], [3.359, 7.833, 11.77], [6.703, 0.221, 15.136], [10.512, 5.053, 13.844], [3.166, 1.264, 8.162], [1.465, 8.93, 7.802], [2.144, 1.024, 10.798], [8.308, 10.205, 17.769], [2.218, 7.992, 5.477], [3.589, 0.37, 12.95], [7.88, 1.577, 11.386], [8.254, 5.712, 6.442], [3.558, 2.998, 9.984], [6.946, 0.243, 7.378], [7.908, 0.715, 14.182], [10.388, 8.812, 24.836], [3.384, 2.315, 23.267], [8.633, 4.719, 25.262], [8.636, 0.905, 23.747], [10.382, 2.317, 23.264], [5.135, 0.905, 23.75], [3.283, 2.461, 21.17], [5.121, 1.188, 21.629], [3.384, 7.563, 23.25], [1.636, 9.957, 25.268], [10.264, 10.014, 19.74], [8.639, 9.961, 25.268], [10.386, 5.036, 23.448], [6.886, 8.814, 24.84], [6.884, 10.29, 23.458], [1.637, 6.15, 23.73], [4.857, 3.644, 20.892], [1.146, 1.274, 18.962], [5.132, 9.96, 25.273], [6.454, 6.675, 19.37], [10.391, 7.563, 23.248], [3.386, 3.568, 24.848], [6.885, 3.572, 24.844], [8.633, 2.275, 25.219], [1.916, 10.05, 19.911], [10.384, 3.569, 24.846], [10.387, 10.29, 23.452], [9.149, 1.822, 18.956], [5.062, 10.27, 19.914], [10.443, 5.167, 21.199], [5.137, 2.273, 25.224], [3.561, 1.183, 19.577], [7.046, 7.358, 21.109], [1.636, 0.904, 23.746], [10.198, 7.83, 18.85], [1.692, 6.07, 21.694], [1.635, 7.514, 25.206], [10.45, 1.969, 20.648], [1.636, 4.713, 25.264], [5.248, 5.019, 19.126], [1.659, 0.89, 21.548], [1.46, 8.072, 19.967], [6.886, 5.036, 23.442], [8.638, 7.521, 25.201], [6.881, 2.316, 23.263], [3.387, 5.033, 23.45], [3.209, 7.196, 21.04], [8.636, 6.154, 23.728], [6.639, 4.345, 14.608], [5.137, 4.717, 25.264], [8.668, 6.165, 21.622], [3.385, 8.812, 24.838], [3.628, 9.162, 20.747], [8.212, 10.29, 19.866], [1.631, 2.27, 25.221], [6.602, 9.342, 20.865], [9.314, 3.61, 20.77], [5.584, 5.691, 17.212], [6.888, 7.566, 23.249], [0.321, 9.166, 17.242], [5.645, 9.551, 18.126], [0.779, 1.394, 16.228], [4.48, 1.594, 16.312], [3.509, 6.086, 19.453], [5.139, 7.52, 25.201], [8.533, 8.22, 19.853], [6.682, 2.583, 21.029], [3.385, 10.288, 23.454], [10.516, 5.866, 19.362], [2.636, 9.121, 15.516], [5.136, 6.152, 23.729], [10.2, 0.621, 17.653], [4.814, 8.479, 13.905], [8.96, 4.073, 18.314], [6.86, 7.606, 17.427], [4.359, 10.383, 14.843], [9.093, 4.401, 15.93], [6.46, 1.002, 17.214], [4.63, 4.235, 15.855], [0.248, 8.085, 14.231], [1.476, 3.445, 20.903], [2.631, 2.062, 17.466], [9.5, 6.607, 15.352], [4.096, 5.872, 14.505], [0.676, 3.147, 14.852], [1.695, 7.138, 17.016], [1.996, 5.171, 17.983], [2.772, 7.475, 13.942], [7.474, 7.232, 15.331], [5.036, 9.308, 11.596], [5.145, 6.55, 21.599], [6.977, 3.938, 19.594], [6.082, 6.654, 13.852], [7.249, 0.821, 12.677], [3.868, 3.82, 18.141], [8.592, 1.078, 21.473], [1.104, 10.148, 12.849], [9.25, 10.316, 14.207], [2.387, 3.887, 16.0], [6.594, 1.194, 19.524], [8.409, 2.218, 14.678], [2.671, 9.678, 18.024]]}, "notes_on_the_results": {"known_limit": "Where our DFT code holds a lanthanide's 4f shell in the core, it uses pslibrary's PAW files with an added f projector. That projector was set by agreement with VASP, so a repeat in VASP isn't wholly independent. "}, "run_times": ["melt and quench of 2 cells with the learned potential PET-MAD, 64 runs (174 atoms): 2,479 to 5,408 s each on 4 vCPUs (AMD EPYC, Intel Xeon).", "r²SCAN relaxation in our DFT code, 127 runs (174 atoms): 151 to 1,354 s each on 16 vCPUs (AMD EPYC, Intel Xeon).", "HSE06 single point in our DFT code, 4 runs (174 atoms): 646 to 1,273 s each on 16 vCPUs (AMD EPYC, Intel Xeon)."]}